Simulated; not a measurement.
{"formula": "Sr2Pd3PtAs4", "space_group": "P-4m2", "property": "Bader charges", "method": {"name": "r²SCAN, with Bader's analysis of the density", "program": "our DFT code", "known_error": "In our tests on over 100 crystals, our DFT code's and VASP's mean charges of an element differed by 0.01 e in the median, and by about 0.3 e at most, in perchlorates, where our DFT code's match a calculation with all the electrons."}, "notes": ["Sites are numbered by element in the order of the structure's list, and are given only where an element's atoms differ by 0.05 e or more.", "A Bader charge is not an oxidation state: in a salt it's usually smaller, and in an alloy it also counts how the atoms share the space.", "Our own script averages the atoms' charges, and gives any maximum of the density on a bond between two like atoms of a non-metal or metalloid to those atoms.", "Electrons between the atoms, as in an electride, count as an atom's unless the density has a maximum there.", "The values leave out spin–orbit coupling."], "structure": {"cell": {"a": 4.479, "c": 9.974}, "sites": [["Sr", "2g", 0, 0.5, 0.252], ["Pd", "1a", 0, 0, 0], ["Pd", "2g", 0, 0.5, 0.6204], ["Pt", "1b", 0.5, 0.5, 0], ["As", "1c", 0.5, 0.5, 0.5], ["As", "1d", 0, 0, 0.5], ["As", "2g", 0, 0.5, 0.8725]], "relaxed_in": "r²SCAN", "starting_structure": "a calculated one from the Alexandria database"}, "values": {"mean_charges_e": {"Sr": 1.44, "Pd": -0.38, "Pt": -0.66, "As": -0.27}, "charges_of_unlike_sites_e": {"Pd1": -0.28, "Pd2": -0.43}, "mean_basin_volumes_Å3": {"Sr": 18.1, "Pd": 19.8, "Pt": 22.9, "As": 20.4}}, "ground_state": {"method": "r²SCAN", "program": "our DFT code", "energy_above_hull_meV_per_atom": 60, "magnetic_order": "none"}, "run_times": {"this_property": ["Our DFT code, r²SCAN single point with Bader charges (10 atoms, 432 k-points): 43 s on 4 vCPUs (AMD EPYC)."]}}